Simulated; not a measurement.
{"material": "CoGa on Si(110)", "family": "metallic compounds on silicon and germanium", "design": {"semiconductor": "Si", "face": "(110)", "contact": "CoGa"}, "name": "CoGa on Si(110)", "semiconductor": "Si", "semiconductor_face": "(110)", "contact": "CoGa", "contact_structure": "CsCl type", "contact_space_group": "Pm-3m", "spin": "parallel moments", "terminating_element": null, "segregated_element": null, "method": "Periodic cells of alternating semiconductor and contact, each with two interfaces and its own orientation of the contact, which takes the strain. The learned potential PET-MAD chose each cell's endings and arrangement. Our DFT code then relaxed all but the semiconductor's middle in r²SCAN (PAW, 480 eV). A barrier joins r²SCAN's Fermi level to the bulk's HSE06 band edges through the electrostatic potential in that middle, with spin–orbit coupling in the valence edge. It and the interface energy are means of the cell's two interfaces. The interface energy is against the bulk semiconductor and the strained contact, whose strain energy is the learned potential's, at the chemical potentials given, and against the pure element for any added atoms. A relaxation has settled once its forces are under 0.12 eV/Å and the next step promises under 0.03 eV, or once they are under 0.35 eV/Å and two steps have gained under 0.03 eV.", "check_against_measurements": {"summary": "This method failed its comparison with measurements on such contacts. Against published barriers of 12 compound contacts on Si and Ge, half of them sputtered nitrides and most with one reading, it was 0.30 eV off (root mean square). The difference between two contacts was 0.36 eV off, which is worse than the 0.26 eV of predicting none, and had the right sign in only 7 of 18 pairs that differ by 0.2 eV or more. Three of the nitrides, including the worst miss, had an amorphous layer at the interface, which the calculation lacks, but it fails without them too. SiGe and interface energies are unchecked. So these values are this method's, and aren't known to be a real contact's.", "properties": {}}, "notes": ["with one cell, the barrier is that of the arrangement found, and another search could give a different one", "every interface is clean and at 0 K; the search lets the outer 3 to 4 Å of each crystal mix, which for a reactive metal can take up most or all of the contact, as that may be only 11 Å thick", "the search is short and can miss the lowest arrangement, and the barriers have no image lowering or band bending", "the k-mesh is shifted to leave out the zone's centre, so states at a band's very edge aren't sampled; a negative barrier means that the Fermi level lies in the band, and its size is rough", "VASP supplied the band edges' small steps from the k-mesh to the true extrema, and the spin–orbit shift", "the learned potential has no spin; in r²SCAN the moments were set parallel and no other order was tried, though the real crystal may be antiferromagnetic or nonmagnetic"], "electron_barrier_eV": 0.63, "hole_barrier_eV": 0.49, "hse06_band_gap_eV": 1.12, "interface_energy_J_per_m2": 0.16, "values_are": "means over the cells", "cells_without_a_result": 0, "barrier_standard_error_eV": 0.14, "barrier_standard_error_is": "from the 0.14 eV by which such a contact's cells usually scatter", "chemical_potentials_against_the_elements_eV": {"Si": 0.0, "Co": -0.18, "Ga": -0.18}, "cells": [{"contact_face": "(100)", "contact_strains_percent": [1.2, -4.6], "area_angstrom2": 62.8, "formula": "Co40Ga32Si82", "electron_barrier_eV": 0.63, "hole_barrier_eV": 0.49, "interface_energy_J_per_m2": 0.16, "k_mesh": [6, 2, 1], "largest_force_eV_per_angstrom": 0.081, "relaxation_settled": true, "thickest_mixed_layer_angstrom": 0.0, "contact_atoms": 72, "contact_atoms_over_3.6_angstrom_from_the_semiconductors": 40, "structure_from_the_learned_potential": {"lattice_angstrom": [[0.0, 5.44, 0.0], [-11.539, 0.0, 0.0], [4.31, 2.705, 37.939]], "species": ["Co", "Co", "Co", "Co", "Co", "Co", "Co", "Co", "Ga", "Ga", "Ga", "Ga", "Ga", "Ga", "Ga", "Ga", "Co", "Co", "Co", "Co", "Co", "Co", "Co", "Co", "Si", "Si", "Si", "Si", "Si", "Si", "Si", "Si", "Si", "Si", "Si", "Si", "Si", "Si", "Si", "Si", "Si", "Si", "Si", "Si", "Si", "Si", "Si", "Si", "Si", "Si", "Si", "Si", "Si", "Si", "Si", "Si", "Si", "Si", "Si", "Si", "Si", "Si", "Si", "Si", "Si", "Si", "Si", "Si", "Si", "Si", "Si", "Si", "Si", "Si", "Si", "Si", "Si", "Si", "Si", "Si", "Si", "Si", "Si", "Si", "Si", "Si", "Si", "Si", "Si", "Si", "Si", "Si", "Si", "Si", "Si", "Si", "Si", "Si", "Si", "Si", "Si", "Si", "Si", "Si", "Si", "Si", "Co", "Co", "Co", "Co", "Co", "Co", "Co", "Co", "Ga", "Ga", "Ga", "Ga", "Ga", "Ga", "Ga", "Ga", "Co", "Co", "Co", "Co", "Co", "Co", "Co", "Co", "Ga", "Ga", "Ga", "Ga", "Ga", "Ga", "Ga", "Ga", "Co", "Co", "Co", "Co", "Co", "Co", "Co", "Co", "Ga", "Ga", "Ga", "Ga", "Ga", "Ga", "Ga", "Ga"], "cartesian_positions_angstrom": [[-6.707, 3.401, -16.084], [-0.938, 3.401, -16.083], [-0.938, 0.681, -16.076], [-6.707, 0.682, -16.075], [-3.822, 0.675, -16.048], [-9.591, 0.688, -16.047], [-9.591, 3.405, -16.044], [-3.823, 3.397, -16.042], [-5.296, 2.041, -14.63], [-11.065, 4.763, -14.632], [-2.349, 2.041, -14.631], [-8.117, 4.763, -14.631], [-11.057, 2.055, -14.619], [-5.289, 4.749, -14.618], [-8.124, 2.055, -14.617], [-2.355, 4.749, -14.617], [-9.594, 0.68, -13.119], [-3.822, 0.685, -13.119], [-3.824, 3.355, -13.092], [-9.59, 3.45, -13.096], [-6.701, 0.682, -13.034], [-0.939, 0.683, -13.037], [-0.93, 3.401, -12.918], [-6.715, 3.404, -12.914], [-8.264, 2.059, -11.804], [-2.489, 4.745, -11.804], [-5.15, 4.745, -11.803], [-10.919, 2.06, -11.804], [-2.387, 2.038, -11.786], [-5.26, 2.038, -11.783], [-8.16, 4.775, -11.783], [-11.028, 4.774, -11.784], [-3.843, 5.236, -9.647], [-9.608, 1.586, -9.647], [-1.976, 1.306, -9.588], [-7.748, 0.07, -9.584], [-5.693, 1.316, -9.583], [-11.46, 0.06, -9.585], [-1.91, 2.706, -7.696], [-7.678, 4.108, -7.696], [-5.769, 2.711, -7.692], [-0.0, 4.103, -7.696], [-9.608, 2.803, -7.675], [-3.839, 4.014, -7.677], [-1.914, 1.359, -5.767], [-9.612, 1.367, -5.788], [-5.767, 1.358, -5.766], [0.002, 0.006, -5.764], [-7.688, 0.007, -5.763], [-3.841, 0.001, -5.783], [0.0, 4.08, -3.846], [-7.693, 4.08, -3.846], [-3.846, 4.08, -3.846], [-9.616, 2.72, -3.846], [-5.77, 2.72, -3.846], [-1.923, 2.72, -3.846], [-9.616, 1.36, -1.923], [-5.77, 1.36, -1.923], [-1.923, 1.36, -1.923], [-7.693, 0.0, -1.923], [-3.846, 0.0, -1.923], [0.0, 0.0, -1.923], [-7.693, 4.08, 0.0], [-3.846, 4.08, 0.0], [0.0, 4.08, 0.0], [-5.77, 2.72, 0.0], [-1.923, 2.72, 0.0], [-9.616, 2.72, 0.0], [-5.77, 1.36, 1.923], [-1.923, 1.36, 1.923], [-9.616, 1.36, 1.923], [-3.846, 0.0, 1.923], [0.0, 0.0, 1.923], [-7.693, 0.0, 1.923], [-3.846, 4.08, 3.846], [0.0, 4.08, 3.846], [-7.693, 4.08, 3.846], [-1.923, 2.72, 3.846], [-9.616, 2.72, 3.846], [-5.77, 2.72, 3.846], [-1.928, 1.363, 5.776], [-9.619, 1.348, 5.765], [-5.769, 1.363, 5.776], [-0.001, -0.006, 5.777], [-7.698, -0.005, 5.776], [-3.85, 0.01, 5.763], [-7.714, 4.021, 7.67], [-11.53, 4.024, 7.673], [-1.945, 2.771, 7.673], [-5.76, 2.769, 7.673], [-3.852, 4.147, 7.72], [-9.622, 2.645, 7.725], [-5.86, 1.448, 9.584], [-0.091, 5.334, 9.59], [-7.617, 5.325, 9.59], [-1.848, 1.459, 9.588], [-3.85, 0.147, 9.627], [-9.618, 1.196, 9.627], [-6.641, 2.032, 11.788], [-0.874, 4.744, 11.79], [-6.814, 4.741, 11.789], [-1.047, 2.032, 11.791], [-9.61, 2.029, 11.809], [-3.838, 4.756, 11.809], [-9.608, 4.728, 11.852], [-3.832, 2.033, 11.859], [-5.295, 3.426, 13.025], [-11.081, 3.345, 13.028], [-8.142, 3.344, 13.037], [-2.383, 3.429, 13.037], [-5.305, 0.66, 13.098], [-11.064, 0.67, 13.098], [-8.158, 0.671, 13.1], [-2.378, 0.66, 13.106], [-9.611, 4.732, 14.629], [-3.843, 2.038, 14.631], [-9.612, 2.022, 14.648], [-6.728, 4.74, 14.65], [-3.844, 4.749, 14.65], [-6.719, 2.03, 14.651], [-0.958, 2.03, 14.652], [-0.949, 4.74, 14.652], [-8.172, 3.384, 16.076], [-2.402, 0.67, 16.08], [-11.048, 3.384, 16.082], [-2.403, 3.387, 16.079], [-5.282, 0.67, 16.084], [-5.28, 3.386, 16.083], [-8.171, 0.66, 16.081], [-11.049, 0.66, 16.086], [-6.726, 4.746, 17.533], [-3.84, 4.748, 17.536], [-0.957, 4.745, 17.533], [-9.608, 4.743, 17.536], [-6.728, 2.027, 17.534], [-3.84, 2.028, 17.536], [-0.956, 2.026, 17.533], [-9.608, 2.024, 17.536], [-5.284, 3.388, 18.982], [-2.397, 3.386, 18.981], [-11.053, 3.384, 18.981], [-8.167, 3.385, 18.982], [-5.284, 0.668, 18.978], [-2.397, 0.667, 18.973], [-11.053, 0.664, 18.978], [-8.167, 0.665, 18.974], [-6.718, 4.748, 20.425], [-3.846, 4.748, 20.424], [-0.948, 4.745, 20.424], [-9.617, 4.745, 20.423], [-6.718, 2.028, 20.424], [-3.846, 2.029, 20.423], [-0.949, 2.025, 20.424], [-9.616, 2.025, 20.424]]}, "structure_relaxed_in_r2scan": {"lattice_angstrom": [[0.0, 5.44, 0.0], [-11.539, 0.0, 0.0], [4.312, 2.71, 38.057]], "species": ["Co", "Co", "Co", "Co", "Co", "Co", "Co", "Co", "Ga", "Ga", "Ga", "Ga", "Ga", "Ga", "Ga", "Ga", "Co", "Co", "Co", "Co", "Co", "Co", "Co", "Co", "Si", "Si", "Si", "Si", "Si", "Si", "Si", "Si", "Si", "Si", "Si", "Si", "Si", "Si", "Si", "Si", "Si", "Si", "Si", "Si", "Si", "Si", "Si", "Si", "Si", "Si", "Si", "Si", "Si", "Si", "Si", "Si", "Si", "Si", "Si", "Si", "Si", "Si", "Si", "Si", "Si", "Si", "Si", "Si", "Si", "Si", "Si", "Si", "Si", "Si", "Si", "Si", "Si", "Si", "Si", "Si", "Si", "Si", "Si", "Si", "Si", "Si", "Si", "Si", "Si", "Si", "Si", "Si", "Si", "Si", "Si", "Si", "Si", "Si", "Si", "Si", "Si", "Si", "Si", "Si", "Si", "Si", "Co", "Co", "Co", "Co", "Co", "Co", "Co", "Co", "Ga", "Ga", "Ga", "Ga", "Ga", "Ga", "Ga", "Ga", "Co", "Co", "Co", "Co", "Co", "Co", "Co", "Co", "Ga", "Ga", "Ga", "Ga", "Ga", "Ga", "Ga", "Ga", "Co", "Co", "Co", "Co", "Co", "Co", "Co", "Co", "Ga", "Ga", "Ga", "Ga", "Ga", "Ga", "Ga", "Ga"], "cartesian_positions_angstrom": [[-6.712, 3.402, -16.08], [-0.943, 3.401, -16.08], [-0.943, 0.681, -16.083], [-6.713, 0.682, -16.084], [-3.827, 0.676, -16.059], [-9.596, 0.688, -16.06], [-9.597, 3.411, -16.057], [-3.827, 3.392, -16.059], [-5.298, 2.032, -14.632], [-11.068, 4.771, -14.632], [-2.358, 2.032, -14.632], [-8.127, 4.771, -14.632], [-11.052, 2.047, -14.622], [-5.282, 4.756, -14.622], [-8.141, 2.049, -14.62], [-2.372, 4.754, -14.62], [-9.597, 0.675, -13.096], [-3.829, 0.688, -13.096], [-3.828, 3.327, -13.093], [-9.599, 3.476, -13.093], [-6.714, 0.682, -12.98], [-0.939, 0.682, -12.979], [-0.945, 3.398, -12.994], [-6.706, 3.405, -12.995], [-8.265, 2.09, -11.83], [-2.496, 4.714, -11.83], [-5.153, 4.714, -11.825], [-10.924, 2.09, -11.825], [-2.393, 2.056, -11.782], [-5.266, 2.056, -11.782], [-8.161, 4.744, -11.782], [-11.037, 4.744, -11.782], [-3.848, 5.223, -9.68], [-9.617, 1.576, -9.682], [-1.986, 1.301, -9.569], [-7.757, 0.056, -9.569], [-5.697, 1.313, -9.566], [-11.464, 0.046, -9.565], [-1.921, 2.708, -7.686], [-7.691, 4.088, -7.687], [-5.77, 2.715, -7.684], [-0.002, 4.082, -7.685], [-9.615, 2.766, -7.678], [-3.844, 4.032, -7.677], [-1.92, 1.354, -5.763], [-9.615, 1.358, -5.782], [-5.772, 1.356, -5.764], [-0.002, 0.002, -5.765], [-7.689, 0.002, -5.764], [-3.846, 0.0, -5.782], [0.0, 4.08, -3.846], [-7.693, 4.08, -3.846], [-3.846, 4.08, -3.846], [-9.616, 2.72, -3.846], [-5.77, 2.72, -3.846], [-1.923, 2.72, -3.846], [-9.616, 1.36, -1.923], [-5.77, 1.36, -1.923], [-1.923, 1.36, -1.923], [-7.693, 0.0, -1.923], [-3.846, 0.0, -1.923], [0.0, 0.0, -1.923], [-7.693, 4.08, 0.0], [-3.846, 4.08, 0.0], [0.0, 4.08, 0.0], [-5.77, 2.72, 0.0], [-1.923, 2.72, 0.0], [-9.616, 2.72, 0.0], [-5.77, 1.36, 1.923], [-1.923, 1.36, 1.923], [-9.616, 1.36, 1.923], [-3.846, 0.0, 1.923], [0.0, 0.0, 1.923], [-7.693, 0.0, 1.923], [-3.846, 4.08, 3.846], [0.0, 4.08, 3.846], [-7.693, 4.08, 3.846], [-1.923, 2.72, 3.846], [-9.616, 2.72, 3.846], [-5.77, 2.72, 3.846], [-1.927, 1.367, 5.778], [-9.614, 1.342, 5.756], [-5.764, 1.366, 5.777], [0.006, -0.007, 5.777], [-7.697, -0.008, 5.778], [-3.845, 0.016, 5.757], [-7.717, 4.009, 7.664], [-11.512, 4.01, 7.664], [-1.947, 2.788, 7.666], [-5.743, 2.787, 7.664], [-3.845, 4.183, 7.724], [-9.614, 2.613, 7.724], [-5.88, 1.472, 9.573], [-0.11, 5.322, 9.574], [-7.58, 5.322, 9.574], [-1.812, 1.471, 9.573], [-3.845, 0.192, 9.638], [-9.614, 1.165, 9.639], [-6.622, 2.046, 11.803], [-0.856, 4.743, 11.802], [-6.832, 4.744, 11.802], [-1.067, 2.047, 11.802], [-9.614, 2.016, 11.835], [-3.844, 4.777, 11.833], [-9.613, 4.728, 11.991], [-3.845, 2.05, 11.99], [-5.31, 3.458, 13.05], [-11.089, 3.329, 13.05], [-8.137, 3.329, 13.048], [-2.38, 3.458, 13.047], [-5.318, 0.66, 13.115], [-11.085, 0.687, 13.112], [-8.142, 0.687, 13.113], [-2.369, 0.66, 13.114], [-9.613, 4.74, 14.67], [-3.843, 2.048, 14.67], [-9.612, 2.029, 14.675], [-6.742, 4.748, 14.681], [-3.842, 4.757, 14.677], [-6.715, 2.038, 14.681], [-0.972, 2.037, 14.681], [-0.946, 4.748, 14.68], [-8.172, 3.386, 16.116], [-2.403, 0.676, 16.117], [-11.054, 3.386, 16.116], [-2.402, 3.399, 16.118], [-5.283, 0.676, 16.115], [-5.284, 3.399, 16.118], [-8.173, 0.67, 16.118], [-11.053, 0.67, 16.116], [-6.731, 4.753, 17.59], [-3.842, 4.755, 17.594], [-0.958, 4.752, 17.59], [-9.61, 4.749, 17.591], [-6.728, 2.033, 17.59], [-3.84, 2.035, 17.591], [-0.961, 2.032, 17.59], [-9.612, 2.03, 17.593], [-5.286, 3.393, 19.048], [-2.4, 3.393, 19.054], [-11.056, 3.392, 19.048], [-8.17, 3.391, 19.054], [-5.286, 0.674, 19.046], [-2.4, 0.672, 19.055], [-11.055, 0.67, 19.047], [-8.17, 0.672, 19.055], [-6.72, 4.755, 20.512], [-3.851, 4.755, 20.512], [-0.953, 4.751, 20.512], [-9.617, 4.75, 20.511], [-6.722, 2.033, 20.512], [-3.848, 2.034, 20.511], [-0.951, 2.03, 20.512], [-9.62, 2.029, 20.512]]}}], "notes_on_the_results": {"notes": ["the chemical potentials given are in the middle of the range that the two crystals allow; the search could add or remove atoms at those, as if from a reservoir, and the interface energy includes what that gained; had the two crystals been their only source, with pure elements left over, the same cells would give about 0.3 J/m², or less if those elements reacted in turn"]}, "run_times": ["structure search with the learned potential PET-MAD, 4 runs (104 to 276 atoms): 522 to 1,369 s each on 16 vCPUs (AMD EPYC, Intel Xeon).", "r²SCAN relaxation in our DFT code (154 atoms): 999 s on 16 vCPUs (Intel Xeon).", "r²SCAN single point in our DFT code (154 atoms): 3,796 s on 16 vCPUs (Intel Xeon)."]}